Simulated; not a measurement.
{"fragment": "Pt(CH3)2(CO)2", "formula": "PtC4H6O2", "covered_by": "Cl*, 9 in the cell, or 5.7 a nm²", "face": "PtSi(011)", "about": "Part of a network of reactions for the thermal atomic layer deposition of PtSi on itself. The slab was cut from the crystal at rev-vdW-DF2's lattice (a = 5.657, b = 3.626, c = 5.967 Å), and is 8.2 Å thick, with its lowest 50% of atoms held and Si outermost. In rev-vdW-DF2 it had the lowest surface energy of 37 endings of 9 low-index faces that aren't polar, each in its smallest cell, at chemical potentials midway between those of the film's equilibria with its two neighbouring solids. In rev-vdW-DF2's tests of this slab with Cl, CO and an adatom, a finer k-mesh than the energies' moved an energy of adsorption by up to 0.02 eV (1.4%), and more held layers by 0.11 eV (9.7%), where the percentages are of those energies' mean size.", "method": "Plane-wave PAW DFT in our DFT code. rev-vdW-DF2 made the structures and vibrations, from starts that learned potentials proposed, and r²SCAN+rVV10, optB88-vdW and RPBE are single points on those structures. optB88-vdW is close kin to rev-vdW-DF2, so their agreement shows little. RPBE has no dispersion, so it binds large fragments too weakly, to the slab and to each other. A star marks what is adsorbed. Energies are electronic, with no zero-point energy unless they say so. PET-MAD ran with D3 dispersion. The slab is Pt48Si48, with its lowest 48 atoms held, in a cell of 1.58 nm² by 27.5 Å, with a dipole correction. Its k-mesh is 2×2 shifted for structures and 2×2 shifted for energies, which are extrapolated from a Gaussian smearing of 0.2 eV. Each energy had a search for lower electronic states. rev-vdW-DF2's also tested for a magnet, and the other methods have spin only where it found one. In a bond or a structure the slab's atoms are marked (s) and the layer's (l), and z is from the slab's highest atom under the layer alone. Atoms count as bonded within 1.22 times the sum of their covalent radii plus 0.1 Å, and hollows of different stacking aren't told apart. Wavenumbers are with the slab held still, so by the reduced mass the stretch of a bond to one of its atoms is too low, by up to about half where that atom is much the lighter. The layer is held still too, so the stretch of a heavy atom's bond to one of its light atoms can be several times too low. The layer's copies are spectators, and whatever the equation names is added to them. Every structure has that same count, which stay whole on the slab but are arranged anew, and its energy is taken against the layer alone, as its own search arranged it, which needn't be the lowest way. What is added can squeeze the spectators into the rest of a small cell, which can cost more than on a wide face at this coverage. Only a metal atom that is added, bare or in a complex, may bond to spectators, and not if one of its ligands is their like. Any other bond to one counts as another species, and so as another step. Whether such a layer would form, or last at a process's temperature, isn't tested here.", "the_layer_alone_in_rev-vdW-DF2": {"copies_by_their_bonds": {"Cl to 1 Si": 8, "Cl to 1 Pt and 1 Si": 1}}, "known_errors": ["Against 9 binding energies of H, O and small molecules on Ru, Rh and Ir, derived from measurements, the mean absolute error was 0.33 eV (29% of the mean size) in rev-vdW-DF2, 0.49 (43%) in r²SCAN+rVV10, 0.33 (29%) in optB88-vdW and 0.29 (25%) in RPBE. In rev-vdW-DF2, all of them were too strong. RPBE's error is mostly that of NH₃ and two alkanes, which it binds too weakly or not at all. In rev-vdW-DF2, 7 differences between them of over 0.2 eV (0.61 on average) were 25% off, and 100% had the right sign. So rev-vdW-DF2 missed our pass mark (0.2 eV and 25%, with differences under 50% off and 85% right in sign). Trends between faces are barely tested. No measured case had a halogen, a precursor or a large ligand, or was on Mo or a compound.", "In all 26 whole reactions that were checked against tabulated enthalpies (of metal halides, carbonyls and RuO₄), all four methods put the way from the gaseous precursor to the film too far uphill, by a mean 1.6 to 1.9 eV a molecule (47% to 57% of the mean size). Their spread doesn't show this error, and how it's shared among the steps is unknown.", "That check is of clean faces. Among spectators only two values were checked, water's binding among O on Ru and CO's barrier to burning among O on Rh (with 0.44 of a layer, against the measured 0.5), and the mean absolute error was 0.18 eV (20% of the mean size) in rev-vdW-DF2, 0.33 (37%) in r²SCAN+rVV10, 0.18 (21%) in optB88-vdW and 0.27 (30%) in RPBE. These are too few for a pass.", "A lower arrangement may exist. A fragment that is no step's reactant has seldom had such a start.", "Of 161 random states and tops on covered faces, a search twice as long from another seed found one lower by over 0.1 eV for 29 (18%), by 1.12 eV at most, and only a higher one for 25. It found one for 1 of the 2 that had none.", "In 14 random cases with no spin in the narrower cells, VASP's r²SCAN+rVV10 gave the saddles' heights over their two ends within 0.008 eV of this program's on average (1.0% of their mean size), and 0.04 eV at worst."], "search": "The learned potential PET-MAD relaxed 112 starts, and then 64 changes to the lowest. The starts brought the free molecule down onto the layer or into a hole in it, or took its poses from the clean face, so a lower form may lie behind a barrier. Some were set aside, as it broke up (1 start). Another learned potential relaxed the lowest again. DFT relaxed 5 of the proposed structures.", "reaction": "Pt(CH3)2(CO)2(g) → Pt(CH3)2(CO)2*", "its_energy_eV": {"covered": {"rev-vdW-DF2": -0.38, "r²SCAN+rVV10": -0.46, "optB88-vdW": -0.54, "RPBE": 0.22, "range": "0.76 eV, 190% of their mean size (0.16 eV without RPBE)", "signs": "differ, but only by RPBE's"}, "clean": {"rev-vdW-DF2": -1.35, "r²SCAN+rVV10": -1.64, "optB88-vdW": -1.43, "RPBE": -0.2}}, "rise_from_the_clean_face_eV": {"rev-vdW-DF2": 0.96, "r²SCAN+rVV10": 1.18, "optB88-vdW": 0.89, "RPBE": 0.42, "range": "0.76 eV, 88% of their mean size (0.29 eV without RPBE)", "signs": "agree"}, "in_rev-vdW-DF2": {"bonded": "it lies clear of the slab", "bonded_on_the_clean_face": "Pt to 1 Si; C to 1 Si", "bonds_to_the_slab_Å": "none, and the nearest contact is 4.15 Å", "own_bonds_Å": {"Pt1–C2": 2.1, "Pt1–C6": 2.1, "Pt1–C10": 1.93, "C10–O11": 1.15, "Pt1–C12": 1.93, "C12–O13": 1.15}, "bader_charge_e": 0.01, "bader_charges_e": {"Pt1": 0.5, "C2": -0.18, "C6": -0.18, "C10": 1.04, "O11": -1.1, "C12": 1.04, "O13": -1.1}, "work_function_eV": {"the_layer_alone": 5.52, "with_it": 5.54}, "wavenumbers_cm-1": "12 19 27 31 43 46 80 82 91 98 112 124 272 409 413 427 458 468 478 527 551 749 790 843 851 1202 1221 1406 1408 1424 1429 2030 2079 2943 2945 3018 3022 3035 3042", "to_the_nearest_spectators_Å": ["H4–Cl(l) 3.11", "H3–Cl(l) 3.13", "Pt1–Cl(l) 3.44"], "structure_Å": "Pt1 0.00 0.00 4.37; C2 2.03 0.36 4.76; H3 2.64 -0.43 4.29; H4 2.39 1.34 4.41; H5 2.17 0.31 5.85; C6 0.54 -2.01 4.69; H7 1.09 -2.35 3.80; H8 1.21 -2.06 5.55; H9 -0.31 -2.68 4.85; C10 -1.81 -0.61 4.08; O11 -2.86 -1.04 3.94; C12 -0.21 1.90 4.13; O13 -0.24 3.04 4.00; Cl(l) 2.64 2.69 1.61; Cl(l) 3.41 -1.90 1.64; Cl(l) 0.74 -0.15 1.01"}, "notes": ["Pt(CH3)2(CO)2* is bound differently on the clean face (Pt to 1 Si; C to 1 Si), so the two faces' values are of unlike states."], "doubts": ["Some of these results are doubtful; see the notes after them."], "notes_on_the_results": {"doubts": ["Pt(CH3)2(CO)2*, with the layer, moves an atom of the slab by about 0.76 Å, so it doesn't simply lie on the face as that was cut.", "On PET-MAD 23 of 112 starts of Pt(CH3)2(CO)2* on the clean face broke up, so it may split as it lands. Its state is only the lowest that stayed whole."]}, "run_times": ["a search for a fragment's layers with the learned potential PET-MAD (120 atoms): 2,849 s on 16 vCPUs (AMD EPYC).", "anneals by molecular dynamics, and relaxations with a learned potential, and not DFT (105 atoms): 107 s on one shared H100.", "relaxations with a learned potential, and not DFT, 2 runs (105 to 118 atoms): 1 to 3 s each on one shared H100.", "rev-vdW-DF2 relaxation of a slab in our DFT code, 7 runs (105 to 118 atoms): 108 to 1,229 s each on 16 vCPUs (AMD EPYC, Intel Xeon).", "rev-vdW-DF2 single point on a slab in our DFT code, with a search for lower electronic states, 6 runs (105 to 118 atoms): 41 to 802 s each on 16 vCPUs (AMD EPYC, Intel Xeon).", "a search for a fragment's poses with the learned potential PET-MAD (109 atoms): 2,418 s on 16 vCPUs (Intel Xeon).", "a search for a fragment's poses among spectators with the learned potential PET-MAD (118 atoms): 2,182 s on 16 vCPUs (Intel Xeon).", "r²SCAN+rVV10 single point on a slab in our DFT code, with a search for lower electronic states, 4 runs (105 to 118 atoms): 147 to 374 s each on 16 vCPUs (AMD EPYC, Intel Xeon).", "optB88-vdW single point on a slab in our DFT code, with a search for lower electronic states, 4 runs (105 to 118 atoms): 31 to 193 s each on 16 vCPUs (AMD EPYC, Intel Xeon).", "RPBE single point on a slab in our DFT code, with a search for lower electronic states, 4 runs (105 to 118 atoms): 33 to 62 s each on 16 vCPUs (AMD EPYC, Intel Xeon).", "rev-vdW-DF2 force constants of an adsorbate by finite differences in our DFT code, 3 runs (118 atoms): 600 to 1,428 s each on 16 vCPUs (AMD EPYC, Intel Xeon).", "rev-vdW-DF2 relaxation with a molecule's height held in our DFT code, with the learned potential PET-MAD choosing the steps, 2 runs (118 atoms): 787 to 1,205 s each on 16 vCPUs (Intel Xeon)."]}